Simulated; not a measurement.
{"formula": "MgGaF5", "space_group": "C222_1", "property": "infrared spectrum", "method": {"name": "r²SCAN, from the harmonic vibrations at Γ and the Born charges", "program": "dft", "known_error": "In our tests of r²SCAN on 200 measured infrared and Raman lines of 41 crystals, half of the frequencies were within 1.6% and nine in ten within 7%, soft ones worst, but no intensity was compared with a measurement."}, "notes": ["By symmetry, the optical modes are 9A, seen in Raman spectra alone; and 11B1 + 9B2 + 10B3, seen in both Raman and infrared spectra.", "Only a few kinds of bond are examined in naming a mode's motion, so it may also stretch others.", "The lines are at their harmonic, transverse frequencies. Stability away from Γ wasn't calculated. Intensities are areas, averaged over directions and for a mole of the formula as it's written. A relative one has the largest as 100, and is null where symmetry forbids the line. Brackets give the direction of the field that is absorbed. Only the main shares of the kinetic energy are given.", "The remaining notes are on the crystal's structure and ground state.", "The gap of a halide in r²SCAN is typically 25 to 35% too narrow, by our tests."], "structure": {"cell": {"a": 4.744, "b": 14.141, "c": 4.575}, "sites": [["Mg", "4b", 0, 0.1887, 0.25], ["Ga", "4b", 0, 0.4083, 0.25], ["F", "4a", 0.6626, 0, 0], ["F", "8c", 0.1716, 0.3026, 0.0338], ["F", "8c", 0.1953, 0.1018, 0.9973]], "relaxed_in": "r²SCAN", "starting_structure": "a calculated one, made by putting other elements into a structure from the Materials Project or the Crystallography Open Database and relaxing it with the learned potential PET-OMat"}, "values": {"infrared_active_lines": 30, "strongest_line_cm-1": 407, "its_intensity_km_per_mol": 274, "total_intensity_km_per_mol": 1824, "highest_polar_longitudinal_frequency_cm-1": 664, "lines": [{"frequency_cm-1": 116, "symmetry": "B1 (∥ c)", "relative_intensity": 0, "raman_active": true, "kinetic_energy": "Ga 55%, F 38%"}, {"frequency_cm-1": 132, "symmetry": "A", "relative_intensity": null, "raman_active": true, "kinetic_energy": "F 95%"}, {"frequency_cm-1": 137, "symmetry": "B3 (∥ a)", "relative_intensity": 1, "raman_active": true, "kinetic_energy": "F 71%, Ga 27%"}, {"frequency_cm-1": 155, "symmetry": "B2 (∥ b)", "relative_intensity": 8, "raman_active": true, "kinetic_energy": "F 97%"}, {"frequency_cm-1": 171, "symmetry": "B1 (∥ c)", "relative_intensity": 4, "raman_active": true, "kinetic_energy": "F 95%"}, {"frequency_cm-1": 187, "symmetry": "B1 (∥ c)", "relative_intensity": 0, "raman_active": true, "kinetic_energy": "F 60%, Ga 22%, Mg 18%"}, {"frequency_cm-1": 205, "symmetry": "B1 (∥ c)", "relative_intensity": 56, "raman_active": true, "kinetic_energy": "F 80%"}, {"frequency_cm-1": 209, "symmetry": "B3 (∥ a)", "relative_intensity": 37, "raman_active": true, "kinetic_energy": "F 77%, Mg 21%"}, {"frequency_cm-1": 217, "symmetry": "A", "relative_intensity": null, "raman_active": true, "kinetic_energy": "F 53%, Ga 47%"}, {"frequency_cm-1": 225, "symmetry": "B3 (∥ a)", "relative_intensity": 2, "raman_active": true, "kinetic_energy": "F 43%, Ga 34%, Mg 23%"}, {"frequency_cm-1": 230, "symmetry": "A", "relative_intensity": null, "raman_active": true, "kinetic_energy": "F 56%, Mg 40%"}, {"frequency_cm-1": 239, "symmetry": "B2 (∥ b)", "relative_intensity": 65, "raman_active": true, "kinetic_energy": "F 54%, Ga 45%"}, {"frequency_cm-1": 243, "symmetry": "B3 (∥ a)", "relative_intensity": 0, "raman_active": true, "kinetic_energy": "F 52%, Mg 27%, Ga 20%"}, {"frequency_cm-1": 259, "symmetry": "B2 (∥ b)", "relative_intensity": 2, "raman_active": true, "kinetic_energy": "F 93%"}, {"frequency_cm-1": 262, "symmetry": "B1 (∥ c)", "relative_intensity": 13, "raman_active": true, "kinetic_energy": "F 65%, Ga 25%"}, {"frequency_cm-1": 278, "symmetry": "B3 (∥ a)", "relative_intensity": 11, "raman_active": true, "kinetic_energy": "F 94%"}, {"frequency_cm-1": 285, "symmetry": "A", "relative_intensity": null, "raman_active": true, "kinetic_energy": "F 89%"}, {"frequency_cm-1": 292, "symmetry": "B1 (∥ c)", "relative_intensity": 3, "raman_active": true, "kinetic_energy": "F 84%"}, {"frequency_cm-1": 324, "symmetry": "B2 (∥ b)", "relative_intensity": 3, "raman_active": true, "kinetic_energy": "F 97%"}, {"frequency_cm-1": 336, "symmetry": "B2 (∥ b)", "relative_intensity": 2, "raman_active": true, "kinetic_energy": "F 71%, Mg 22%"}, {"frequency_cm-1": 337, "symmetry": "B1 (∥ c)", "relative_intensity": 18, "raman_active": true, "kinetic_energy": "F 50%, Mg 48%", "motion": "stretches Mg–F"}, {"frequency_cm-1": 344, "symmetry": "A", "relative_intensity": null, "raman_active": true, "kinetic_energy": "F 97%"}, {"frequency_cm-1": 345, "symmetry": "B3 (∥ a)", "relative_intensity": 38, "raman_active": true, "kinetic_energy": "F 72%, Mg 25%", "motion": "stretches Mg–F"}, {"frequency_cm-1": 369, "symmetry": "A", "relative_intensity": null, "raman_active": true, "kinetic_energy": "F 79%, Mg 19%", "motion": "stretches Mg–F"}, {"frequency_cm-1": 371, "symmetry": "B3 (∥ a)", "relative_intensity": 7, "raman_active": true, "kinetic_energy": "F 65%, Mg 28%", "motion": "stretches Mg–F"}, {"frequency_cm-1": 380, "symmetry": "B1 (∥ c)", "relative_intensity": 3, "raman_active": true, "kinetic_energy": "F 77%, Mg 20%", "motion": "stretches Mg–F and Ga–F"}, {"frequency_cm-1": 406, "symmetry": "B3 (∥ a)", "relative_intensity": 31, "raman_active": true, "kinetic_energy": "F 70%, Ga 28%", "motion": "stretches Ga–F"}, {"frequency_cm-1": 407, "symmetry": "B2 (∥ b)", "relative_intensity": 100, "raman_active": true, "kinetic_energy": "F 65%, Mg 35%", "motion": "stretches Mg–F and Ga–F"}, {"frequency_cm-1": 414, "symmetry": "B1 (∥ c)", "relative_intensity": 26, "raman_active": true, "kinetic_energy": "Mg 51%, F 33%, Ga 17%", "motion": "stretches Mg–F"}, {"frequency_cm-1": 420, "symmetry": "A", "relative_intensity": null, "raman_active": true, "kinetic_energy": "F 79%, Mg 21%", "motion": "stretches Mg–F"}, {"frequency_cm-1": 430, "symmetry": "B3 (∥ a)", "relative_intensity": 13, "raman_active": true, "kinetic_energy": "Mg 52%, F 27%, Ga 21%", "motion": "stretches Mg–F"}, {"frequency_cm-1": 448, "symmetry": "A", "relative_intensity": null, "raman_active": true, "kinetic_energy": "F 65%, Ga 26%", "motion": "stretches Ga–F"}, {"frequency_cm-1": 449, "symmetry": "B2 (∥ b)", "relative_intensity": 22, "raman_active": true, "kinetic_energy": "F 89%", "motion": "stretches Mg–F"}, {"frequency_cm-1": 492, "symmetry": "B1 (∥ c)", "relative_intensity": 44, "raman_active": true, "kinetic_energy": "F 90%", "motion": "stretches Ga–F"}, {"frequency_cm-1": 523, "symmetry": "B2 (∥ b)", "relative_intensity": 29, "raman_active": true, "kinetic_energy": "F 93%", "motion": "stretches Ga–F"}, {"frequency_cm-1": 586, "symmetry": "B1 (∥ c)", "relative_intensity": 59, "raman_active": true, "kinetic_energy": "F 79%, Ga 16%", "motion": "stretches Ga–F"}, {"frequency_cm-1": 589, "symmetry": "B3 (∥ a)", "relative_intensity": 68, "raman_active": true, "kinetic_energy": "F 79%, Ga 16%", "motion": "stretches Ga–F"}, {"frequency_cm-1": 594, "symmetry": "A", "relative_intensity": null, "raman_active": true, "kinetic_energy": "F 88%", "motion": "stretches Ga–F and Mg–F"}, {"frequency_cm-1": 620, "symmetry": "B2 (∥ b)", "relative_intensity": 0, "raman_active": true, "kinetic_energy": "F 92%", "motion": "stretches Ga–F"}]}, "ground_state": {"method": "r²SCAN", "program": "dft", "energy_above_hull_meV_per_atom": 17, "magnetic_order": "none"}, "notes_on_the_results": {"notes": ["The Born charges, as means over directions and each element's atoms, are 2.11 for Mg, 3.03 for Ga and −1.03 for F. A line's dipole needn't follow from the mean Born charges, since their principal values run from −1.70 to −0.71 for F."]}, "run_times": {"this_property": ["r²SCAN DFPT Γ-point phonons, permittivity and Born charges with their ground state (14 atoms, 75 k-points, further k-points of its own for the field's response): 27 s on 16 vCPUs (AMD EPYC)."]}}